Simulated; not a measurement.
{"formula": "Zr2Ni2AlBi", "space_group": "I-42d", "property": "large polarons", "method": {"name": "r²SCAN, by Fröhlich's model and Feynman's solution of it, from the band masses, the Born charges and the vibrations at Γ", "program": "dft", "known_error": "In our tests on six simple semiconductors and halides, the electrons' coupling lay within 20% of the value that follows from measurements in five (listed by Devreese, arXiv:cond-mat/0004497) and was half of it in CuCl (whose measured phonon we took from memory), and holes, edges of d or f bands and compounds of Pb, Bi or Po weren't tested."}, "notes": ["Spin–orbit coupling is left out. Where an edge is made of the levels of Bi, other than s levels, it can change that carrier's mass severalfold, and the other values change with the mass.", "Masses are in electron masses, at the polar phonons' energy from each band edge, and α is the Fröhlich coupling. The model leaves out short-range forces, which can trap a carrier whatever its α.", "Here k is in the reciprocal vectors of the cell that is given.", "The remaining notes are on the crystal's structure and ground state.", "In an intermetallic compound, boride, carbide or silicide of a transition metal, the gap in r²SCAN can be too wide as well as too narrow."], "caution": "Some of these results are doubtful; see the notes after them.", "structure": {"cell": {"a": 6.09, "c": 12.172}, "sites": [["Zr", "8c", 0, 0, 0.2425], ["Ni", "8d", 0.2361, 0.25, 0.125], ["Al", "4a", 0, 0, 0], ["Bi", "4b", 0, 0, 0.5]], "relaxed_in": "r²SCAN", "starting_structure": "a calculated one from the Open Quantum Materials Database"}, "values": {"electron_frohlich_coupling": null, "electron_polaron_binding_meV": null, "electron_polaron_mass_m_e": null, "hole_frohlich_coupling": 0.315, "hole_polaron_binding_meV": 9.7, "hole_polaron_mass_m_e": 2.1, "mean_longitudinal_polar_phonon_meV": 31}, "ground_state": {"method": "r²SCAN", "program": "dft", "energy_above_hull_meV_per_atom": 0, "magnetic_order": "none"}, "notes_on_the_results": {"notes": ["ε∞ is 20.72 and ε₀ is 26.6, and 1/ε∞ − 1/ε₀, as a mean over directions, is 0.0106. The longitudinal polar modes that screen most lie between 26 and 37 meV.", "Electrons, at Γ: the conductivity mass is 0.64, and α uses ⟨√m⟩² = 0.70. Summed over the polar modes, α is 0.19, and with a mean phonon of 31 meV the length √(ħ/2mω) is 13.3 Å. The polaron is bound by 5.8 meV, and its mass is 0.66. With the band's anisotropy, the coupling adds to the polaron's mass, to first order, as α = 0.21 would in a round band. By direction and band, the masses run from about 0.47 to 2.1 or more, so one mass stands for them only roughly. None of these numbers for the electrons counts as a value, since in r²SCAN another valley at a point near k = (0.09, 0, 1), or a flat stretch of the band, lies within 0.05 eV of their edge, and the model leaves that out.", "Holes, at a point near k = (0.13, 0, 0.22): the conductivity mass is 2.0, and α uses ⟨√m⟩² = 2.0. Summed over the polar modes, α is 0.31, and with a mean phonon of 31 meV the length √(ħ/2mω) is 7.9 Å. The polaron is bound by 9.7 meV, and its mass is 2.1. With the band's anisotropy, the coupling adds to the polaron's mass, to first order, as α = 0.39 would in a round band. By direction and band, the masses run from about 0.70 to 5.4 or more, so one mass stands for them only roughly. Another valley at a point near the zone-boundary point k = (0, 0, 1), 0.06 eV further from the gap, is left out.", "Each band within 0.12 eV of an edge is calculated out to 0.4 Å⁻¹ from it, and interpolated smoothly between the calculated directions. The conductivity mass is from the carriers' mean squared speed in those bands, by Boltzmann's weights. Their kT is set to two fifths of the phonons' energy, so that a parabolic band's current would be carried at that energy.", "For the coupling and the range of masses, a band is taken as a parabola in each direction, which understates α and the polaron's mass where it flattens further out. Where it doesn't reach the phonons' energy, the parabola is fitted where it comes nearest to that, and is rough. In the coupling, a split-off band counts by its Boltzmann factor at 300 K, or is left out if it's over 0.04 eV away and flat in some direction. A polaron's mass is the conductivity mass times the factor that Feynman's whole solution gives for the ellipsoid that best fits its band.", "With so narrow a calculated gap, ε∞ and a light band's mass can be far off, and the polarons' values with them."]}, "run_times": {"this_property": ["r²SCAN DFPT Γ-point phonons, permittivity and Born charges with their ground state (12 atoms, 200 k-points, further k-points of its own for the field's response): 1.8 min on 16 vCPUs (AMD EPYC).", "r²SCAN single point with band energies, 7 runs (12 atoms, 5×5×5 k-mesh): from 9 s (bands at 1 k-point) to 20 s (bands at 49 k-points) on 4 vCPUs (AMD EPYC), summing to 83 s.", "r²SCAN single point with band energies (12 atoms, 5×5×5 k-mesh, bands at 197 k-points): 23 s on 16 vCPUs (Intel Xeon).", "r²SCAN single point with band energies, 6 runs (12 atoms, 5×5×5 k-mesh): from 16 s to 36 s (both of those: bands at 6 k-points) on 4 vCPUs (Intel Xeon), summing to 2.6 min.", "Together these used 51 vCPU-minutes."]}}